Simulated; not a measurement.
{"formula": "Cu2ZnSiSe4", "space_group": "I-42m", "property": "dielectric response", "method": {"name": "r²SCAN perturbation theory, at 0 K", "program": "dft", "known_error": "In our tests against measurements, in r²SCAN, electronic permittivities over 5, in transition metals' compounds, were typically 16% too high (12 crystals), and static ones under 20 in those compounds were 13% off (10, mostly measured at room temperature)."}, "notes": ["In our tests on crystals that have gaps under 1.5 eV and no Pb or Bi, the electronic permittivity was up to 40% off.", "Our six compounds of Cu had electronic permittivities 15 to 38% too high.", "The indices and the reflectance, at normal incidence, hold well below the gap and above the vibrations, and the polarisability is by Clausius and Mossotti's relation. A single permittivity is a mean over directions, and the single index and the reflectance follow from the mean electronic permittivity. The principal indices are listed lowest first, and the birefringence is their spread.", "Tensors have x along a and y in the plane of a and b, and a Born tensor is that of the atom at its site's listed position, with a row for each direction of the field.", "The listed frequencies are harmonic, at Γ and transverse, with each degenerate set given once. Stability away from Γ wasn't calculated.", "The static permittivity is for a cell that keeps its shape, so it leaves out any part from a piezoelectric strain.", "The remaining notes are on the crystal's structure and ground state.", "r²SCAN puts Cu's and Ag's filled d levels too high, so such a compound's gap is typically 0.6 to 1.1 eV too narrow, and can close."], "caution": "Some of these results are doubtful; see the notes after them.", "structure": {"cell": {"a": 5.521, "c": 11.083}, "sites": [["Cu", "4d", 0, 0.5, 0.25], ["Zn", "2a", 0, 0, 0], ["Si", "2b", 0, 0, 0.5], ["Se", "8i", 0.2367, 0.2367, 0.3748]], "relaxed_in": "r²SCAN", "starting_structure": "a calculated one from the Materials Project"}, "values": {"static_permittivity": 10.7, "electronic_permittivity": 8.41, "ionic_permittivity": 2.32, "refractive_index": 2.9, "principal_refractive_indices": [2.868, 2.868, 2.963], "birefringence": 0.095, "reflectance_below_the_gap": 0.237, "electronic_polarisability_Å3_per_formula_unit": 28.7, "static_permittivity_tensor": [[11.0, 0, 0], [0, 11.0, 0], [0, 0, 10.1]], "electronic_permittivity_tensor": [[8.23, 0, 0], [0, 8.23, 0], [0, 0, 8.78]], "born_charges_e": [{"site": "Cu", "mean": 0.84, "tensor": [[0.85, -0.14, 0], [0.14, 0.85, 0], [0, 0, 0.83]]}, {"site": "Zn", "mean": 2.2, "tensor": [[2.52, 0, 0], [0, 2.52, 0], [0, 0, 1.57]]}, {"site": "Si", "mean": 2.66, "tensor": [[2.7, 0, 0], [0, 2.7, 0], [0, 0, 2.59]]}, {"site": "Se", "mean": -1.64, "tensor": [[-1.73, -0.74, 0.14], [-0.74, -1.73, 0.14], [0.19, 0.19, -1.46]]}], "infrared_active_frequencies_cm-1": [64, 101, 102, 159, 165, 197, 199, 217, 375, 403], "permittivity_that_each_adds": [0.12, 0.05, 0.02, 0.16, 0.67, 0.19, 0.35, 0.07, 0.48, 0.2], "other_optical_frequencies_cm-1": [74, 180, 186, 211, 221], "highest_polar_longitudinal_frequency_cm-1": 417}, "ground_state": {"method": "r²SCAN", "program": "dft", "energy_above_hull_meV_per_atom": 6, "magnetic_order": "none"}, "notes_on_the_results": {"notes": ["The k-mesh may be coarse for the vibrations. It wasn't refined further, since a small error in their forces would change the static permittivity by under 4%.", "The least direct gap is only 0.80 eV in r²SCAN, whose gaps are usually too narrow, so the electronic permittivity and the figures that grow with it may be too large. In our tests r²SCAN's ε∞ was 7% above measurement in GaAs, but 29% in Cu₂O, whose band edge has d states.", "Of the 2.32 that the ions add to the mean permittivity, 0.67 comes from the vibration at 165 cm⁻¹ (kinetic energy 38% Cu, 32% Zn and 28% Se), 0.48 from that at 375 cm⁻¹ (84% Si and 16% Se) and 0.35 from that at 199 cm⁻¹ (62% Se, 26% Zn and 12% Cu). The lowest vibration that adds 0.1 or more is at 64 cm⁻¹ (39% Se, 31% Cu and 29% Zn), and adds 0.12. The polar vibrations' mean frequency, weighted by what each adds and taken over inverse squares, is 163 cm⁻¹.", "The lowest optical vibration's kinetic energy is 39% Se, 31% Cu and 29% Zn, and the highest one's 83% Si and 15% Se.", "The remaining notes are on the crystal's structure and ground state.", "Another structure of this formula, one from the Materials Project in space group I-4, lies 6 meV per atom below the crystal."]}, "run_times": {"this_property": ["r²SCAN DFPT Γ-point phonons, permittivity and Born charges with their ground state (8 atoms, 245 k-points, 980-point k-mesh for the density and further k-points of its own for the field's response): 69 s on 16 vCPUs (AMD EPYC)."]}}